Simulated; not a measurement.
{"formula": "NbBr5", "space_group": "P-1", "property": "relaxed structure and ground state", "method": {"name": "rVV10", "program": "VASP 6.6.1", "in_general": "The crystal is relaxed with density functional theory in VASP, a plane-wave PAW code, using rVV10, a nonlocal van der Waals functional, with spin. DFT starts from a learned potential's guess (PET-MAD or PET-OMat) where that lies near the starting structure, and from the starting structure too where the guess goes far. A few collinear magnetic orders are tried wherever a moment survives, and the relaxation keeps the starting symmetry unless such an order lowers it. All this is at 0 K, for perfectly ordered crystals, without zero-point energy, spin–orbit coupling or a Hubbard U. VASP gives the energies, forces and stresses, and our own optimiser moves the atoms and the cell, with the stress corrected for the finite cutoff."}, "values": {"volume_Å3_per_atom": 30.85, "density_g_per_cm3": 4.42, "formation_energy_eV_per_atom": -0.862, "band_gap_eV": 1.37, "least_direct_gap_eV": 1.46, "magnetic_order": "none"}, "structure": {"cell": {"a": 6.491, "b": 7.073, "c": 9.659, "alpha": 108.64, "beta": 90.82, "gamma": 116.32}, "sites": [["Nb", "2i", 0.1082, 0.2242, 0.225], ["Br", "2i", 0.0785, 0.8135, 0.5588], ["Br", "2i", 0.1252, 0.612, 0.8518], ["Br", "2i", 0.2531, 0.1911, 0.9539], ["Br", "2i", 0.3132, 0.003, 0.2494], ["Br", "2i", 0.4619, 0.592, 0.3368]], "relaxed_in": "rVV10", "starting_structure": "a measured one from the Crystallography Open Database", "before_relaxation": {"space_group": "P-1", "cell": {"a": 6.461, "b": 7.031, "c": 9.584, "alpha": 108.84, "beta": 90.89, "gamma": 116.16}, "sites": [["Nb", "2i", 0.1066, 0.2225, 0.2237], ["Br", "2i", 0.0778, 0.815, 0.5637], ["Br", "2i", 0.1233, 0.6183, 0.8526], ["Br", "2i", 0.2479, 0.1873, 0.9552], ["Br", "2i", 0.3074, 0.0057, 0.2482], ["Br", "2i", 0.4542, 0.5844, 0.3336]]}}, "measured": ["Measured at 215 K: a = 6.461 Å, b = 7.031 Å, c = 9.584 Å, α = 108.84°, β = 90.89° and γ = 116.16° (Tragl and Meyer, Zeitschrift für Kristallographie - New Crystal Structures 222, 161, 2007; COD 8102968). The relaxed volume is 1.9% larger. In the measured cell, the relaxed fractional coordinates put every atom within 0.06 Å of its measured place."], "notes_on_the_results": {"notes": ["Relaxed NbBr₅: space group P-1, 12 atoms in the primitive cell, 30.85 Å³ per atom, 4.42 g/cm³", "Neighbours: Nb has 6 Br at 2.46 to 2.77 Å [NbBr₆ octahedron, uneven bonds, angles 80 to 102°]. Br1 has 1 Nb at 2.46 Å. Br2 has 1 Nb at 2.50 Å. Br3 has 2 Nb at 2.76 and 2.77 Å (100° apart). Br4 has 1 Nb at 2.52 Å. Br5 has 1 Nb at 2.46 Å.", "The strongest bonds, judged by their lengths, form separate Nb₂Br₁₀ groups, and the shortest contact between those is Br–Br at 3.68 Å.", "Formation energy: −0.862 eV per atom, from bcc Nb (space group Im-3m) and solid Br₂ (space group Cmce).", "Magnetism: no moments survive from a start with parallel spins.", "Band gap (rVV10): 1.37 eV, indirect, from a point near k = (−0.11, 0.1, 0.05) to a point near k = (0.28, 0.2, −0.35). The least direct gap is 1.46 eV, at a point near k = (−0.16, 0.1, 0.01). Here k is in the reciprocal axes of the conventional cell."]}, "run_times": {"this_calculation": ["VASP, rVV10 single point (12 atoms, 18 k-points, spin-polarised, light settings): 1.9 min on 16 vCPUs (Intel Xeon).", "The learned potential PET-OMat, finite-difference Hessian to precondition DFT's relaxation, 2 runs (12 atoms): 8 to 9 s each on 4 vCPUs (Intel Xeon).", "VASP, rVV10 relaxation, 2 runs (12 atoms): 5.8 min (75 k-points, 3 steps) and 9.3 min (18 k-points, 7 steps) on 16 vCPUs (AMD EPYC).", "VASP, rVV10 single point with band energies (12 atoms, 32 k-points, bands at 215 k-points): 4.8 min on 16 vCPUs (AMD EPYC).", "Together these used 5.8 vCPU-hours."]}}